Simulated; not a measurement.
{"formula": "CeCo9Si4", "space_group": "I4/mcm", "property": "relaxed structure and formation energy", "method": {"name": "r²SCAN", "program": "dft", "known_error": "On magnetic metals in our tests, it missed measured formation enthalpies by 0.08 eV per atom and volumes by 2% on average. Its competing phases and elements may have used any of our builds. Put on one zero, their energies agreed within 0.13 meV per atom in nine of ten, but about one magnetic run in fifty ended in another state."}, "notes": ["A learned potential took the relaxation's first steps, and DFT finished it. No distortion of lower symmetry was looked for, except any that an order of spins or orbitals brings, so the crystal may be unstable against one.", "The hull is built from a list of measured and predicted phases of these elements, in the same method. Most of those were relaxed by a learned potential and then loosely by DFT, which in a few left the potential's cell as it was.", "In our tests the cohesive energies of 22 transition metals missed by 0.4 eV per atom on average, and a compound carries its elements' errors in proportion.", "The states at the Fermi level are averaged over about 0.1 eV.", "A label such as Co1 counts that element's sites, in the structure's order.", "The formation energy is relative to fcc Ce, ferromagnetic fcc Co (lower in r²SCAN than its usual form) and diamond Si.", "Our list of phases has no other structure of this formula, so none was compared.", "r²SCAN leaves the 4f electron of trivalent Ce at the Fermi level, which can make an insulator a metal. A partly filled 4f shell has several states in r²SCAN, and a calculation can end in one that is up to 0.1 eV per atom above the lowest. r²SCAN puts the magnetic metals Cr, Fe and Co too low in energy beside many of their compounds, so one that has been made can seem unstable, most of all where that element is among its competing phases. In our tests, the formation energies of CoSb, Co₂P, Zr₂Co, HfCo₂, FeGe, FeSi and Cr₃Si lay about 0.1 to 0.2 eV per atom above measured ones, but those of Pt's alloys with Cr or Fe (CrPt₃, FePt, FePt₃ and Fe₃Pt) lay about as far below.", "r²SCAN can give a metal moments that are too large, or that the real one lacks, and can choose the wrong order."], "caution": "Some of these results are doubtful; see the notes after them.", "structure": {"cell": {"a": 7.685, "c": 11.585}, "sites": [["Ce", "4a", 0, 0, 0.25], ["Co", "4d", 0, 0.5, 0], ["Co", "16k", 0.0678, 0.1966, 0], ["Co", "16l", 0.1293, 0.6293, 0.3191], ["Si", "16l", 0.1676, 0.6676, 0.1235]], "relaxed_in": "r²SCAN", "before_relaxation": {"source": "a calculated one from the Materials Project", "space_group": "I4/mcm", "cell": {"a": 7.732, "c": 11.459}, "sites": [["Ce", "4a", 0, 0, 0.25], ["Co", "4d", 0, 0.5, 0], ["Co", "16k", 0.0693, 0.1998, 0], ["Co", "16l", 0.1296, 0.6296, 0.3193], ["Si", "16l", 0.1696, 0.6696, 0.121]]}}, "values": {"formation_energy_eV_per_atom": -0.394, "energy_above_hull_meV_per_atom": 0, "cohesive_energy_eV_per_atom": 5.05, "band_gap_eV": 0.0, "states_at_fermi_level_per_eV_per_atom": 0.42, "unenhanced_sommerfeld_coefficient_mJ_per_K2_per_mol_of_atoms": 0.98, "density_g_per_cm3": 7.6, "volume_Å3_per_atom": 12.22, "magnetic_order": "ferromagnetic", "kind_of_order_is_decided_in_this_method": false, "net_moment_μB_per_formula_unit": 10.95, "dimensions_of_bonding": 3, "is_polar": false, "nearest_neighbours_Å": {"Co–Co": 2.26, "Co–Si": 2.3, "Ce–Co": 3.12}, "neighbours": {"Ce": "16 Co (8 at 3.12 and 8 at 3.31 Å) and 8 Si at 3.21 Å", "Co1": "4 Si at 2.32 Å and 8 Co (4 at 2.39 and 4 at 2.52 Å) [icosahedron]", "Co2": "6 Co at 2.26 to 2.56 Å, 4 Si (2 at 2.50 and 2 at 2.53 Å) and 2 Ce at 3.31 Å [1 more Co at 3.20 Å]", "Co3": "4 Si (1 at 2.30, 1 at 2.31 and 2 at 2.39 Å), 7 Co at 2.52 to 3.07 Å and 2 Ce at 3.12 Å", "Si": "9 Co at 2.30 to 2.53 Å, 1 Si at 2.86 Å and 2 Ce at 3.21 Å"}, "lowest_mixture_of_other_formulas": [{"formula": "CeCo6Si4", "space_group": "P-6m2", "share_of_atoms": 0.786, "formation_energy_eV_per_atom": -0.495, "structure_is_from": "Alexandria"}, {"formula": "Co", "share_of_atoms": 0.214}], "energy_above_that_mixture_meV_per_atom": -5}, "measured": ["Measurements find no magnetic order, by magnetisation and heat capacity (El-Hagary et al., Physica B: Condensed Matter, 2005).", "The measured Sommerfeld coefficient is about 190 mJ/K² per mole of formula units, from the heat capacity (El-Hagary et al., Physica B: Condensed Matter, 2005).", "Measured: Sommerfeld coefficient 13.6 mJ/(K² mol of atoms) (roughly, from the heat capacity)."], "notes_on_the_results": {"notes": ["The relaxed crystal is itself among the listed phases, one from the Materials Project, and the Materials Project or the COD lists a sample in its space group.", "The magnetic order is undecided, since the lowest states are too close to rank with confidence."]}, "run_times": {"relaxation_and_ground_state": ["r²SCAN single point, 2 runs (28 atoms): 17 s (5×5×5 k-mesh, light settings) and 25 s (3×3×3 k-mesh, spin-polarised) on 4 vCPUs (AMD EPYC).", "r²SCAN single point, 21 runs (spin-polarised): from 16 s (28 atoms, 5×5×5 k-mesh, light settings) to 4.7 min (112 atoms, 100 k-points) on 16 vCPUs (AMD EPYC), summing to 23 min.", "r²SCAN relaxation, 4 runs: from 25 s (28 atoms, 5×5×5 k-mesh, 6 steps) to 3.8 min (112 atoms, 32 k-points, spin-polarised, 5 steps) on 16 vCPUs (AMD EPYC), summing to 5.8 min.", "r²SCAN single point, 2 runs (28 atoms, 5×5×5 k-mesh, spin-polarised, light settings): 11 to 21 min each on 16 vCPUs (AMD EPYC).", "r²SCAN single point, 3 runs (56 atoms, 64 k-points, spin-polarised, light settings): 5.6 to 8.4 min each on 32 vCPUs (AMD EPYC), summing to 21 min.", "r²SCAN single point with band energies, 3 runs (28 atoms, 400 k-points, spin-polarised): from 56 s (bands at 6 k-points) to 79 s (bands at 70 k-points) on 16 vCPUs (AMD EPYC), summing to 3.4 min.", "Together these used 28 vCPU-hours."]}}